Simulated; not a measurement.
{"film": "Ru", "face": "Ru(0001)", "precursor": "Ru(tmm)(CO)3", "co_reactants": ["chd"], "abbreviations": {"tmm": "trimethylenemethane, C4H6", "chd": "1,3-cyclohexadiene, C6H8", "C6H6": "benzene, C6H6"}, "about": "A calculated cycle of thermal atomic layer deposition (ALD), in growth on one face of the film itself, so it says nothing of nucleation on another material. Its values are calculated, and use a measurement only where they say so. The precursor and the process may never have been tried, and volatility wasn't calculated. * marks an adsorbed species, (g) a gas and (s) a solid. Formulas show which atoms are joined, and no multiple bonds.", "caveat": "In rev-vdW-DF2's tests of this slab with Cl, CO and an adatom, a finer k-mesh than the energies' moved an energy of adsorption by up to 0.01 eV (0.5%), a wider cell (where the site was the same) by 0.01 eV (0.6%), and more held layers by 0.07 eV (3.3%), where the percentages are of those energies' mean size.", "series": ["Thermal ALD on Ru(0001) with chd, in which the metal's precursor changes", "Thermal ALD on Ru(0001) from Ru(tmm)(CO)3, in which the co-reactant changes", "Thermal ALD from Ru(tmm)(CO)3 and chd, in which the film or its face changes"], "conditions": "Ru(tmm)(CO)3 at 10 Pa for 2 s, then chd at 100 Pa for 10 s, each followed by 5 s in vacuum.", "method": {"slab": "The slab was cut from the crystal at rev-vdW-DF2's lattice (a = 2.711, c = 4.276 Å), and is 6.4 Å thick, with its lowest 50% of atoms held.", "dft": "Plane-wave PAW DFT in our DFT code. Each adsorbed fragment and each step was calculated alone on a slab about 11 to 14 Å wide. Learned potentials proposed poses and paths, and rev-vdW-DF2 gave the structures and the adsorbates' harmonic vibrations. r²SCAN+rVV10, optB88-vdW and RPBE are single points on those. optB88-vdW is close kin to rev-vdW-DF2, so their agreement shows little. RPBE has no dispersion, and can leave a molecule unbound on those structures, which acts as a false barrier to its landing, so its kinetics means little for bulky precursors.", "network": "The steps were listed by rule: the loss of each ligand, the scissions of small fragments, chosen transfers of H and of ligands, and the ways to volatile products. A step outside that list may be faster. A metal complex or silane that any of our cycles doses is taken only in the pose in which it lands, even where a step makes it on the face. Some have a form that is lower by 0.2 to about 2 eV, so such a step can be far too slow. A larger ligand breaks down only by the one or two routes that a rough search with the learned potential PET-MAD found easiest, and takes H in one order. That choice matters: for one Ru precursor, adding other cycles' carbon fragments cut the growth 7 to 600 times, and the precursor's own deposition thousands of times.", "rates": "Harmonic transition-state theory, on the adsorbates' own modes less a saddle's lowest, with those under 50 cm⁻¹ raised to that, and ideal gases with their full entropy. There's no tunnelling, and equivalent paths count once. Diffusion and a molecule's landing in its adsorbed state are assumed to have no barrier. An atom joins or leaves a solid, with no barrier, as a bare adatom. On a flat face a lone one usually lies well above the solid, so the last ligand may leave more easily at a real step or island. A metal atom can also do so with one of the face's O, as at a kink, and in a further run with one halogen. Either can give etching, which may or may not be real. Where DFT's layers of a compound film's own elements, or of Al or Zn, gather into islands, atoms also pass straight between those and the solids, which can speed etching as well as growth, though a step's values are a lone adatom's. Other atoms first have to leave theirs.", "simulation": "Our own mean-field rate equations, with 15 sites a nm² and nothing fitted to measurements, ran from the clean face for up to 100 cycles. Residues can go on building up for thousands, so even a growth that isn't marked as still changing may later fall, or stop. By-products never return, one with a metal, Si or B but no C or H leaves no faster than its vapour pressure in that functional allows (where it isn't also a reactant, and the calculated solids and 100 Pa of O2 can make it up; RPBE's is often many powers of ten above the others', and can give false etching), and the face keeps its structure. In a cycle, residues stay on top and block the face, and a solid that their chemical potentials favour is only noted. The precursor was also run by itself, on the steps that all its cycles on this face share, and once more with its metal's carbides, nitrides, oxides and phosphides free to grow and one atomic layer of the film within reach. Any carbon of its own can also become graphite, with no barrier, in a third such run, and in no other. In those three its own O, and its N except on a nitride, are crowded as its other fragments are. No other solid has a surface of its own, so the model can miss the growth of an oxide that ends a real window. The cycles ended sooner only where they repeated exactly, or were very slow to integrate. Any others are marked as still changing if their deposit varied by over 5% plus 0.005 atoms a nm² in the last 30, unless they swing. A swing's mean can depend on the time steps. Bare foreign adatoms that are under 1e-20 a site name no solid, unless the face also holds islands of them, or bare carbon chains.", "crowding": "A fragment's binding weakens as in DFT's layers of it, or of one with the same two or more atoms other than H, and steeply beyond the densest, which a small cell can make too sharp for a large ligand. Any other, and NH3, is raised by the layer's spreading pressure times its van der Waals footprint, and if it's volatile by at most its binding. Any attraction in DFT's layers is left out, unless single atoms gather into islands. A gas with a calculated vapour pressure counts as volatile above 1e-4 Pa, a sharp switch that can itself start or stop the growth. Only this cycle's own layers lend their curves, so another cycle on this face may crowd the same fragment differently. A molecule that may lie on top of the layer takes almost no room, so one that evaporates slowly can pile up past a layer. A metal complex's saddle is raised as its reactants are, and any other by the mean of its two sides. There are no hydrogen bonds between unlike species, so NH3 and H2O are hindered too much. In 5678 of our rev-vdW-DF2 calculations of a fragment or a saddle in a layer of another, made after this rule was chosen, the mean rise was 0.52 eV, and 0.80 eV by this rule, whose mean error was 0.50 eV (77% of the rises' mean size). 40% of those layers were of O, CO, Cl or F, and 75% on pure metals. A full layer can jam, since a step's products need their whole size in it, which can give a false lack of growth. Growth can be very sensitive to those sizes: making one residue 7% smaller cut one cycle's a hundredfold, and giving fragments that differ only in H their own sizes, in place of one, moved some onsets by over 200 K, in several functionals alike. The model also assumes that H crowds only H, that bare metal atoms crowd only each other, that a co-reactant's own O, N, halogen, Si, B, Al or Zn species crowd only each other (but for O beside a halide or oxide precursor), and that all the rest crowd each other. In DFT's layers those groups do crowd each other. The assumption stands in for a real layer's defects and for reactions on top of it, so the groups' amounts can add up to more than a real face holds. One further run has a single group. Where a layer was calculated in two cells, and its lone fragment binds more strongly in the wider one than in the narrower, that gain is left out, as is any smaller repulsion."}, "checks_against_measurements": ["This model missed our pass mark against published processes (70% of each outcome right, and temperatures within 50 K, better than guessing their median and 75% in order). So did an earlier version, whose cases guided its changes. It ran at its own doses, on flat faces, and is fitted to no case, but wasn't built blind to any. Growth counted, self-limited or not, at any temperature that the paper tried, unless one foreign solid stayed favoured. The figures are rev-vdW-DF2's. Its new cases are too few for a pass. Of 6 processes that grew the metal, it grew it in 3, but all of those are just old cases with one more dose. In 6 that grew an oxide or a nitride, it grew no metal, but nothing else either. For 7 precursors, its temperatures of decomposition were a mean 219 K from the published ones (42% of the absolute temperature; +162 K with its sign), or 120 K (23%; +40 K) if their carbon can become graphite, against 85 K for guessing their median. Many of the published ones are only upper bounds, and one is disputed. On the old cases, which are no test of the changes, it grew the metal in 19 of the 24 that did (RPBE in 4, and rev-vdW-DF2 in 2 if every adsorbate crowds every other), and wrongly in 3 of the 11 that didn't. It was off by 78 K (16%; +58 K) in 18 lowest reported temperatures of growth, against 47 K for guessing, and by 267 K (50%; +255 K) in 8 of decomposition, or 126 K (24%; +37 K) with graphite, against 86 K. Temperatures outside 50 to 650 °C count as those ends, and without graphite 9 of the 15 precursors didn't decompose below 650 °C. Most of the processes that grew the metal burn the ligands of Ru, Rh or Ir, and none confirms the model's growth from a chloride, or of a silicide or an aluminide.", "Against the tabulated enthalpies of 26 whole reactions of 12 precursors (halides, carbonyls and RuO₄), for each molecule of precursor, the mean absolute error was 1.57 eV (47% of the mean size) in rev-vdW-DF2, 1.59 (47%) in r²SCAN+rVV10, 1.94 (57%) in optB88-vdW and 1.76 (52%) in RPBE. Every one was too far uphill in every method, so the methods' spread doesn't show this error. VASP repeated three of them in all but RPBE, and was a further 0.05 to 0.36 eV uphill (2% to 13% of the error). In rev-vdW-DF2, 93 differences between them of over 0.3 eV (5.1 on average) were 15% off, and 95% had the right sign. So rev-vdW-DF2 missed our pass mark (0.5 eV and 15%). For 3 that burn two precursors' ligands, the mean absolute error was 5.53 eV (8.9% of the mean size) in rev-vdW-DF2, 4.46 (7.1%) in r²SCAN+rVV10, 5.67 (9.1%) in optB88-vdW and 4.88 (7.8%) in RPBE. So rev-vdW-DF2 missed our pass mark (the same).", "Against 15 barriers of small molecules on Ru, Rh, Ir and NiAl, derived from measurements (three are those of functionals that match molecular beams, one of them RPBE), the mean absolute error was 0.41 eV (46% of the mean size) in rev-vdW-DF2, 0.50 (55%) in r²SCAN+rVV10, 0.35 (39%) in optB88-vdW and 0.16 (18%) in RPBE. On average rev-vdW-DF2 put the 7 from the gas 0.56 eV (77%) too low, the 5 splittings on the surface 0.29 eV (31%) too low and the 3 recombinations 0.28 eV (22%) too high. In rev-vdW-DF2, 29 differences between them of over 0.2 eV (0.87 on average) were 58% off, and 86% had the right sign. So rev-vdW-DF2 missed our pass mark (0.2 eV and 25%, with differences under 50% off and 85% right in sign). RPBE met it. Trends between faces are barely tested. No measured case had a halogen, a precursor or a large ligand, or was on Mo or a silicide.", "Against 9 binding energies of H, O and small molecules on Ru, Rh and Ir, derived from measurements, the mean absolute error was 0.33 eV (29% of the mean size) in rev-vdW-DF2, 0.49 (43%) in r²SCAN+rVV10, 0.33 (29%) in optB88-vdW and 0.29 (25%) in RPBE. In rev-vdW-DF2, all of them were too strong. RPBE's error is mostly that of NH₃ and two alkanes, which it binds too weakly or not at all. In rev-vdW-DF2, 7 differences between them of over 0.2 eV (0.61 on average) were 25% off, and 100% had the right sign. So rev-vdW-DF2 missed our pass mark (0.2 eV and 25%, with differences under 50% off and 85% right in sign). Trends between faces are barely tested. No measured case had a halogen, a precursor or a large ligand, or was on Mo or a compound."], "this_network": {"fragments": 83, "steps": {"with a saddle": 106, "with no saddle on their lowest proposed path": 2, "with an estimated top": 2}, "layers": 11}, "how_steps_are_given": "Each functional's list is the reaction energy and the barrier (electronic, in eV), and log10 of the rate constant per second at 200, 300 and 400 °C. All are for the bare face, and count from reactants that lie apart, so crowding changes them. A rate is the constant times each reactant's coverage, and a landing's is for one site at its dose's pressure. The bonds and the prefactor are rev-vdW-DF2's, and the prefactor goes with the electronic barrier at 300 °C. The lists of fastest steps rank only scissions, chosen transfers and desorption, and not additions or most other reverse steps, which may be faster.", "cycle": {"simulation": "rev-vdW-DF2's at 400 °C", "outcome": "no growth of Ru, with solid C favoured; the precursor by itself deposits more if its residues can form RuC (which is unstable to its elements at 300 °C, and so stands for an impure film)", "route": "A closed route for one unit of film, which doesn't run at any useful rate. It's pieced together from the commonest steps in any of that simulation's cycles, with a preference for taking up a co-reactant and for ordinary by-products.", "net": {"reaction": "Ru(tmm)(CO)3(g) + 1/4 chd(g) → Ru(s) + 2/3 C6H6(g) + CH3CCH(g) + 3/2 CO2(g)", "electronic energy, and free energy at 200, 300 and 400 °C with each gas at 1 bar, in eV": {"rev-vdW-DF2": [0.14, -1.13, -1.38, -1.62], "r²SCAN+rVV10": [0.25, -1.02, -1.27, -1.51], "optB88-vdW": [0.2, -1.07, -1.32, -1.57], "RPBE": [0.04, -1.22, -1.47, -1.72]}, "agreement": "The functionals agree on the sign at 300 °C, where they differ by up to 0.20 eV, or 15% of its mean size.", "by_other_methods": {"about": "Enthalpy at 298 K, partly from measurement. The gases and the solid's free atoms are in each method, in Gaussians, with rev-vdW-DF2's vibrations. The atoms condense by their elements' measured enthalpies of sublimation (CRC Handbook, 2000), and a compound forms from its elements in rev-vdW-DF2. It has no spin–orbit coupling, whose lowering of a heavy atom would put deposition further downhill. No rate or simulation uses it. Against the tabulated enthalpies of 12 reductions of gaseous halides and oxides by H₂, the mean absolute error was 0.46 eV (20% of the mean size) in ωB97M-V, 0.55 (23%) in ωB97M(2) and 0.35 (15%) in CCSD(T). So ωB97M-V missed our pass mark (0.5 eV and 15%). On the 26 reactions by which the slabs' methods were checked, the mean absolute error was 0.72 eV (21% of the mean size) in ωB97M-V, 0.85 (25%) in ωB97M(2) and 0.32 (9.4%) in CCSD(T). On the 3 that burn ligands, the mean absolute error was 1.68 eV (2.7% of the mean size) in ωB97M-V, 1.68 (2.7%) in ωB97M(2) and 0.32 (2.1%) in CCSD(T) (on the 1 that gave a value). No scored case had Rh or Ir.", "enthalpy_at_25_°C_eV": {"CCSD(T)": 0.3, "ωB97M-V": -0.37, "ωB97M(2)": 0.55}}}, "doses": [{"dose": "Ru(tmm)(CO)3", "sum": "Ru(tmm)(CO)3(g) + 3/2 CCHC* → Ru(s) + 7/6 CCHCHCCHC* + CH3CCH(g) + 3/2 CO2(g)", "steps": [{"step": "Ru(tmm)(CO)3(g) → Ru(tmm)(CO)3*", "rev-vdW-DF2": [-3.4, 0.0, 3.7, 3.7, 3.6], "r²SCAN+rVV10": [-4.0, 0.0, 3.7, 3.7, 3.6], "optB88-vdW": [-3.22, 0.0, 3.7, 3.7, 3.6], "RPBE": [-1.07, 0.0, 3.7, 3.7, 3.6]}, {"step": "Ru(tmm)(CO)3* → Ru(CH2C(CH)CH2)(CO)3* + H*", "rev-vdW-DF2": [-0.92, 0.36, 10.1, 10.5, 10.9], "r²SCAN+rVV10": [-1.0, 0.38, 9.9, 10.4, 10.8], "optB88-vdW": [-0.76, 0.49, 8.8, 9.5, 10.0], "RPBE": [-0.58, 0.59, 7.6, 8.5, 9.2], "bonds_at_the_saddle": "C–H 1.55 Å", "log10_prefactor": 13.7}, {"step": "Ru(CH2C(CH)CH2)(CO)3* → Ru(CO)3* + CH2C(CH)CH2*", "note": "Its top isn't a converged saddle, but is held where a learned potential's was.", "rev-vdW-DF2": [-0.03, 0.51, 7.8, 8.9, 9.6], "r²SCAN+rVV10": [-0.03, 0.59, 7.0, 8.2, 9.0], "optB88-vdW": [-0.05, 0.41, 8.9, 9.8, 10.4], "RPBE": [-0.11, 0.17, 11.4, 11.8, 12.1], "log10_prefactor": 13.4}, {"step": "Ru(CO)3* → Ru(CO)2* + CO*", "note": "Its top isn't a converged saddle, but is held where a learned potential's was.", "rev-vdW-DF2": [-0.11, 0.21, 11.0, 11.3, 11.6], "r²SCAN+rVV10": [-0.18, 0.24, 10.7, 11.1, 11.4], "optB88-vdW": [-0.08, 0.23, 10.8, 11.2, 11.5], "RPBE": [-0.05, 0.26, 10.4, 10.9, 11.2], "log10_prefactor": 13.2}, {"step": "CH2C(CH)CH2* → CH2C(C)CH2* + H*", "rev-vdW-DF2": [-0.33, 0.27, 11.1, 11.5, 11.8], "r²SCAN+rVV10": [-0.38, 0.26, 11.2, 11.6, 11.8], "optB88-vdW": [-0.29, 0.3, 10.7, 11.2, 11.5], "RPBE": [-0.29, 0.3, 10.7, 11.2, 11.5], "bonds_at_the_saddle": "C–H 1.59 Å", "log10_prefactor": 13.8}, {"step": "CH2C(C)CH2* → CH2C(C)CH* + H*", "rev-vdW-DF2": [0.1, 0.64, 7.6, 8.6, 9.3], "r²SCAN+rVV10": [0.06, 0.63, 7.7, 8.7, 9.4], "optB88-vdW": [0.21, 0.74, 6.5, 7.7, 8.5], "RPBE": [0.19, 0.72, 6.8, 7.9, 8.7], "bonds_at_the_saddle": "C–H 1.65 Å", "log10_prefactor": 14.2}, {"step": "CH2C(C)CH* → CH2C(C)C* + H*", "rev-vdW-DF2": [0.2, 0.74, 6.7, 7.8, 8.6], "r²SCAN+rVV10": [0.14, 0.72, 6.9, 8.0, 8.8], "optB88-vdW": [0.31, 0.85, 5.5, 6.8, 7.8], "RPBE": [0.33, 0.88, 5.2, 6.6, 7.6], "bonds_at_the_saddle": "C–H 1.65 Å", "log10_prefactor": 14.3}, {"step": "Ru(CO)2* → Ru(CO)* + CO*", "rev-vdW-DF2": [0.18, 0.41, 9.1, 9.9, 10.5], "r²SCAN+rVV10": [0.25, 0.51, 8.0, 9.0, 9.7], "optB88-vdW": [0.07, 0.33, 10.0, 10.6, 11.1], "RPBE": [-0.23, 0.13, 12.1, 12.4, 12.6], "bonds_at_the_saddle": "Ru–O 3.27 Å", "log10_prefactor": 13.5}, {"step": "CH2C(C)C* → CH2CC* + C*", "rev-vdW-DF2": [-0.64, 0.5, 8.3, 9.3, 9.9], "r²SCAN+rVV10": [-0.77, 0.55, 7.8, 8.8, 9.5], "optB88-vdW": [-0.68, 0.42, 9.2, 10.0, 10.5], "RPBE": [-0.7, 0.29, 10.6, 11.1, 11.5], "bonds_at_the_saddle": "C–C 1.89 Å", "log10_prefactor": 13.7}, {"step": "CH2CC* + H* → CH3CC*", "rev-vdW-DF2": [-0.14, 0.6, 6.7, 7.9, 8.7], "r²SCAN+rVV10": [-0.08, 0.64, 6.3, 7.6, 8.4], "optB88-vdW": [-0.2, 0.63, 6.5, 7.7, 8.6], "RPBE": [-0.34, 0.59, 6.9, 8.1, 8.9], "bonds_at_the_saddle": "C–H 1.59 Å", "log10_prefactor": 13.2}, {"step": "CH3CC* + H* → CH3CCH*", "rev-vdW-DF2": [0.12, 0.76, 5.4, 6.8, 7.8], "r²SCAN+rVV10": [0.2, 0.81, 4.8, 6.3, 7.4], "optB88-vdW": [0.07, 0.75, 5.4, 6.8, 7.8], "RPBE": [0.08, 0.75, 5.5, 6.9, 7.9], "bonds_at_the_saddle": "C–H 1.59 Å", "log10_prefactor": 13.5}, {"step": "CH3CCH* → CH3CCH(g)", "rev-vdW-DF2": [3.1, 3.1, -15.6, -9.9, -5.9], "r²SCAN+rVV10": [3.38, 3.38, -18.5, -12.3, -8.0], "optB88-vdW": [2.91, 2.91, -13.5, -8.2, -4.5], "RPBE": [2.11, 2.11, -5.0, -1.2, 1.5], "log10_prefactor": 17.4}, {"step": "CCHC* + H* → CHCHC*", "times": "7/6", "rev-vdW-DF2": [-0.09, 0.56, 7.3, 8.3, 9.1], "r²SCAN+rVV10": [-0.06, 0.6, 6.9, 8.0, 8.8], "optB88-vdW": [-0.17, 0.56, 7.3, 8.4, 9.1], "RPBE": [-0.14, 0.56, 7.3, 8.4, 9.1], "bonds_at_the_saddle": "C–H 1.67 Å", "log10_prefactor": 13.3}, {"step": "CCHC* → CHC* + C*", "times": "1/3", "rev-vdW-DF2": [-0.33, 0.91, 4.3, 5.9, 7.1], "r²SCAN+rVV10": [-0.47, 0.86, 4.7, 6.3, 7.4], "optB88-vdW": [-0.3, 0.95, 3.9, 5.6, 6.8], "RPBE": [-0.27, 0.96, 3.7, 5.5, 6.7], "bonds_at_the_saddle": "C–C 1.90 Å", "log10_prefactor": 13.9}, {"step": "Ru(CO)* → Ru* + CO*", "rev-vdW-DF2": [-0.19, 0.27, 10.0, 10.5, 10.9], "r²SCAN+rVV10": [-0.21, 0.27, 9.9, 10.5, 10.8], "optB88-vdW": [-0.22, 0.26, 10.1, 10.5, 10.9], "RPBE": [-0.22, 0.31, 9.6, 10.2, 10.6], "bonds_at_the_saddle": "Ru–C 2.84 Å", "log10_prefactor": 12.9}, {"step": "CO* → C* + O*", "times": "3/2", "rev-vdW-DF2": [-0.25, 2.03, -8.7, -5.1, -2.5], "r²SCAN+rVV10": [-0.44, 2.07, -9.1, -5.4, -2.8], "optB88-vdW": [-0.18, 2.13, -9.8, -5.9, -3.2], "RPBE": [0.21, 2.42, -12.9, -8.5, -5.4], "bonds_at_the_saddle": "C–O 1.77 Å", "log10_prefactor": 12.8}, {"step": "CHCHC* + C* → CCHCHC*", "times": "7/6", "rev-vdW-DF2": [-0.28, 1.02, 2.0, 3.9, 5.3], "r²SCAN+rVV10": [-0.14, 1.16, 0.5, 2.7, 4.2], "optB88-vdW": [-0.3, 1.04, 1.8, 3.8, 5.1], "RPBE": [-0.34, 1.01, 2.1, 4.0, 5.4], "bonds_at_the_saddle": "C–C 2.00 Å", "log10_prefactor": 12.9}, {"step": "CO* + O* → CO2*", "times": "3/2", "rev-vdW-DF2": [1.39, 1.67, -4.9, -1.8, 0.4], "r²SCAN+rVV10": [1.45, 1.85, -6.7, -3.3, -0.9], "optB88-vdW": [1.46, 1.68, -5.0, -1.9, 0.3], "RPBE": [1.5, 1.68, -4.9, -1.8, 0.3], "bonds_at_the_saddle": "O–C 1.69 Å", "log10_prefactor": 12.9}, {"step": "CO2* → CO2(g)", "times": "3/2", "rev-vdW-DF2": [0.5, 0.5, 10.9, 11.8, 12.4], "r²SCAN+rVV10": [0.74, 0.74, 8.3, 9.7, 10.6], "optB88-vdW": [0.45, 0.45, 11.4, 12.2, 12.8], "RPBE": [-0.37, 0.0, 13.0, 13.1, 13.1], "log10_prefactor": 16.2}, {"step": "C* + H* → CH*", "times": "5/6", "rev-vdW-DF2": [-0.05, 0.79, 4.9, 6.4, 7.5], "r²SCAN+rVV10": [0.04, 0.86, 4.2, 5.8, 7.0], "optB88-vdW": [-0.11, 0.79, 5.0, 6.4, 7.5], "RPBE": [-0.12, 0.78, 5.1, 6.6, 7.6], "bonds_at_the_saddle": "C–H 1.62 Å", "log10_prefactor": 13.4}, {"step": "CH* + C* → CHC*", "times": "5/6", "rev-vdW-DF2": [0.3, 1.35, -1.4, 1.1, 2.9], "r²SCAN+rVV10": [0.41, 1.48, -2.8, 0.0, 1.9], "optB88-vdW": [0.32, 1.36, -1.5, 1.1, 2.8], "RPBE": [0.26, 1.31, -0.9, 1.5, 3.2], "bonds_at_the_saddle": "C–C 2.12 Å", "log10_prefactor": 13.0}, {"step": "CCHCHC* + CHC* → CCHCHCCHC*", "times": "7/6", "rev-vdW-DF2": [0.03, 1.13, 0.9, 3.0, 4.5], "r²SCAN+rVV10": [0.11, 1.23, -0.1, 2.2, 3.8], "optB88-vdW": [-0.01, 1.15, 0.8, 2.9, 4.4], "RPBE": [0.05, 1.18, 0.4, 2.6, 4.2], "bonds_at_the_saddle": "C–C 1.89 Å", "log10_prefactor": 13.0}, {"step": "Ru* → Ru(s)", "reaction_energy_eV": {"rev-vdW-DF2": -1.34, "r²SCAN+rVV10": -1.37, "optB88-vdW": -1.26, "RPBE": -1.24}}]}, {"dose": "chd", "sum": "1/4 chd(g) + 7/6 CCHCHCCHC* → 2/3 C6H6(g) + 3/2 CCHC*", "steps": [{"step": "chd(g) → chd*", "times": "1/4", "rev-vdW-DF2": [-2.48, 0.0, 5.0, 4.9, 4.9], "r²SCAN+rVV10": [-2.89, 0.0, 5.0, 4.9, 4.9], "optB88-vdW": [-2.29, 0.0, 5.0, 4.9, 4.9], "RPBE": [-0.72, 0.0, 5.0, 4.9, 4.9]}, {"step": "chd* → cyclo[CH2CHCHCHCHCH]* + H*", "times": "1/4", "rev-vdW-DF2": [-0.78, 0.02, 13.0, 13.1, 13.1], "r²SCAN+rVV10": [-0.83, 0.02, 13.0, 13.1, 13.1], "optB88-vdW": [-0.72, 0.09, 13.0, 13.1, 13.1], "RPBE": [-0.64, 0.1, 12.9, 12.9, 13.0], "bonds_at_the_saddle": "C–H 1.39 Å", "log10_prefactor": 13.2}, {"step": "cyclo[CH2CHCHCHCHCH]* → C6H6* + H*", "times": "1/4", "rev-vdW-DF2": [-0.62, 0.47, 9.4, 10.1, 10.6], "r²SCAN+rVV10": [-0.7, 0.51, 9.0, 9.8, 10.3], "optB88-vdW": [-0.53, 0.53, 8.7, 9.5, 10.1], "RPBE": [-0.48, 0.55, 8.5, 9.4, 10.0], "bonds_at_the_saddle": "C–H 1.60 Å", "log10_prefactor": 14.2}, {"step": "CCHCHCCHC* → CCHCHC* + CHC*", "times": "3/4", "rev-vdW-DF2": [-0.03, 1.11, 2.3, 4.3, 5.7], "r²SCAN+rVV10": [-0.11, 1.12, 2.2, 4.2, 5.6], "optB88-vdW": [0.01, 1.16, 1.7, 3.8, 5.3], "RPBE": [-0.05, 1.13, 2.1, 4.1, 5.6], "bonds_at_the_saddle": "C–C 1.89 Å", "log10_prefactor": 14.0}, {"step": "CCHCHC* → CHCHC* + C*", "times": "3/4", "rev-vdW-DF2": [0.28, 1.3, -0.4, 1.9, 3.6], "r²SCAN+rVV10": [0.14, 1.3, -0.4, 2.0, 3.6], "optB88-vdW": [0.3, 1.33, -0.7, 1.7, 3.4], "RPBE": [0.34, 1.35, -1.0, 1.5, 3.2], "bonds_at_the_saddle": "C–C 2.00 Å", "log10_prefactor": 13.4}, {"step": "CHCHC* → CCHC* + H*", "times": "3/4", "rev-vdW-DF2": [0.09, 0.65, 7.6, 8.6, 9.3], "r²SCAN+rVV10": [0.06, 0.66, 7.5, 8.5, 9.2], "optB88-vdW": [0.17, 0.73, 6.7, 7.9, 8.7], "RPBE": [0.14, 0.7, 7.0, 8.1, 8.9], "bonds_at_the_saddle": "C–H 1.67 Å", "log10_prefactor": 14.3}, {"step": "CCHCHCCHC* + H* → CCHCHCHCHC*", "times": "5/12", "rev-vdW-DF2": [0.29, 0.82, 4.1, 5.7, 6.9], "r²SCAN+rVV10": [0.29, 0.79, 4.4, 6.0, 7.1], "optB88-vdW": [0.17, 0.79, 4.5, 6.0, 7.1], "RPBE": [0.18, 0.82, 4.1, 5.7, 6.8], "bonds_at_the_saddle": "C–H 1.56 Å", "log10_prefactor": 12.9}, {"step": "CCHCHCHCHC* → cyclo[CCCHCHCHCH]*", "times": "5/12", "rev-vdW-DF2": [0.94, 1.73, -3.9, -0.6, 1.6], "r²SCAN+rVV10": [1.18, 1.98, -6.6, -2.9, -0.3], "optB88-vdW": [0.72, 1.56, -2.0, 0.9, 2.9], "RPBE": [0.4, 1.22, 1.5, 3.8, 5.4], "bonds_at_the_saddle": "C–C 2.00 Å", "log10_prefactor": 14.6}, {"step": "cyclo[CCCHCHCHCH]* + H* → cyclo[CCHCHCHCHCH]*", "times": "5/12", "rev-vdW-DF2": [-0.42, 0.66, 5.9, 7.2, 8.1], "r²SCAN+rVV10": [-0.5, 0.68, 5.7, 7.0, 7.9], "optB88-vdW": [-0.29, 0.67, 5.9, 7.1, 8.0], "RPBE": [0.09, 0.7, 5.5, 6.9, 7.8], "bonds_at_the_saddle": "C–H 1.49 Å", "log10_prefactor": 13.0}, {"step": "cyclo[CCHCHCHCHCH]* + H* → C6H6*", "times": "5/12", "rev-vdW-DF2": [-0.28, 0.55, 7.4, 8.4, 9.2], "r²SCAN+rVV10": [-0.26, 0.6, 6.9, 8.0, 8.8], "optB88-vdW": [-0.35, 0.55, 7.4, 8.5, 9.2], "RPBE": [-0.34, 0.55, 7.4, 8.4, 9.2], "bonds_at_the_saddle": "C–H 1.66 Å", "log10_prefactor": 13.3}, {"step": "C6H6* → C6H6(g)", "times": "2/3", "rev-vdW-DF2": [2.45, 2.45, -9.6, -5.1, -1.9], "r²SCAN+rVV10": [2.83, 2.83, -13.7, -8.5, -4.8], "optB88-vdW": [2.2, 2.2, -7.0, -2.9, -0.1], "RPBE": [0.64, 0.64, 9.6, 10.8, 11.6], "log10_prefactor": 16.4}, {"step": "CHC* + C* → CCHC*", "times": "3/4", "rev-vdW-DF2": [0.33, 1.23, 0.0, 2.3, 3.9], "r²SCAN+rVV10": [0.47, 1.34, -1.1, 1.4, 3.1], "optB88-vdW": [0.3, 1.25, -0.1, 2.2, 3.8], "RPBE": [0.27, 1.23, 0.1, 2.3, 3.9], "bonds_at_the_saddle": "C–C 1.90 Å", "log10_prefactor": 13.1}]}]}, "competing_reactions": {"fastest_steps_of_each_reactant_and_ligand": {"Ru(tmm)(CO)3*": [{"step": "Ru(tmm)(CO)3* → Ru(CH2C(CH)CH2)(CO)3* + H*", "values": "as above"}, {"step": "Ru(tmm)(CO)3* → Ru(tmm)(CO)2* + CO*", "rev-vdW-DF2": [-0.79, 0.26, 9.1, 9.7, 10.1], "r²SCAN+rVV10": [-0.8, 0.28, 8.9, 9.4, 9.9], "optB88-vdW": [-0.86, 0.24, 9.4, 9.9, 10.2], "RPBE": [-0.97, 0.3, 8.7, 9.3, 9.8], "bonds_at_the_saddle": "Ru–C 2.22 Å", "log10_prefactor": 11.9}, {"step": "Ru(tmm)(CO)3* → Ru(CO)3* + tmm*", "note": "Its top is the highest of several saddles.", "rev-vdW-DF2": [-1.14, 0.41, 8.4, 9.1, 9.6], "r²SCAN+rVV10": [-1.18, 0.39, 8.6, 9.3, 9.7], "optB88-vdW": [-1.15, 0.49, 7.6, 8.4, 9.0], "RPBE": [-1.01, 0.68, 5.6, 6.8, 7.6], "bonds_at_the_saddle": "Ru–C 2.17 Å", "log10_prefactor": 12.7}, {"step": "Ru(tmm)(CO)3* → Ru(tmm)(CO)3(g)", "rev-vdW-DF2": [3.4, 3.4, -18.3, -12.0, -7.5], "r²SCAN+rVV10": [4.0, 4.0, -24.7, -17.2, -12.0], "optB88-vdW": [3.22, 3.22, -16.4, -10.3, -6.1], "RPBE": [1.07, 1.07, 6.5, 8.5, 9.9], "log10_prefactor": 17.9}], "chd*": [{"step": "chd* → cyclo[CH2CHCHCHCHCH]* + H*", "values": "as above"}, {"step": "chd* → chd(g)", "rev-vdW-DF2": [2.48, 2.48, -8.4, -3.8, -0.6], "r²SCAN+rVV10": [2.89, 2.89, -12.8, -7.4, -3.7], "optB88-vdW": [2.29, 2.29, -6.4, -2.1, 0.8], "RPBE": [0.72, 0.72, 10.3, 11.7, 12.6], "log10_prefactor": 18.0}], "tmm*": [{"step": "tmm* → CH2C(CH)CH2* + H*", "rev-vdW-DF2": [0.2, 0.77, 6.4, 7.6, 8.4], "r²SCAN+rVV10": [0.14, 0.75, 6.6, 7.7, 8.5], "optB88-vdW": [0.34, 0.91, 5.0, 6.4, 7.4], "RPBE": [0.33, 0.88, 5.2, 6.6, 7.6], "bonds_at_the_saddle": "C–H 1.60 Å", "log10_prefactor": 14.4}], "CO*": [{"step": "CO* → CO(g)", "rev-vdW-DF2": [2.03, 2.03, -5.3, -1.7, 0.8], "r²SCAN+rVV10": [2.22, 2.22, -7.3, -3.4, -0.6], "optB88-vdW": [1.99, 1.99, -4.8, -1.3, 1.1], "RPBE": [1.65, 1.65, -1.2, 1.7, 3.7], "log10_prefactor": 16.2}, {"step": "CO* → C* + O*", "values": "as above"}]}, "the_precursor_alone": {"about": "One dose and purge of the precursor on the clean face at 400 °C, in rev-vdW-DF2's simulation.", "gases_given_off_less_taken_up_per_nm2": {"CO(g)": 13, "H2(g)": 10, "Ru(tmm)(CO)3(g)": -4.3, "C2H2(g)": 2.2, "CH3CCH(g)": 0.023}, "left_on_each_nm2": {"C2*": 5.3, "CHC*": 0.43, "CH2CC*": 0.36, "CH*": 0.33, "C*": 0.052}, "one_of_its_routes": "Ru(tmm)(CO)3(g) → Ru(s) + C2H2(g) + 3 CO(g) + 2 H2(g) + C2*", "steps": [{"step": "Ru(tmm)(CO)3(g) → Ru(tmm)(CO)3*", "values": "as above"}, {"step": "Ru(tmm)(CO)3* → Ru(CH2C(CH)CH2)(CO)3* + H*", "values": "as above"}, {"step": "Ru(CH2C(CH)CH2)(CO)3* → Ru(CO)3* + CH2C(CH)CH2*", "values": "as above"}, {"step": "Ru(CO)3* → Ru(CO)2* + CO*", "values": "as above"}, {"step": "CH2C(CH)CH2* → CH2C(C)CH2* + H*", "values": "as above"}, {"step": "CH2C(C)CH2* → CH2C(C)CH* + H*", "values": "as above"}, {"step": "CH2C(C)CH* → CH2CC* + CH*", "rev-vdW-DF2": [-0.5, 0.8, 5.6, 7.0, 8.0], "r²SCAN+rVV10": [-0.6, 0.85, 5.0, 6.5, 7.6], "optB88-vdW": [-0.48, 0.77, 5.9, 7.2, 8.2], "RPBE": [-0.49, 0.66, 7.0, 8.2, 9.0], "bonds_at_the_saddle": "C–C 1.87 Å", "log10_prefactor": 14.0}, {"step": "Ru(CO)2* → Ru(CO)* + CO*", "values": "as above"}, {"step": "CH2CC* → CH2C* + C*", "rev-vdW-DF2": [-0.57, 1.02, 2.2, 4.1, 5.4], "r²SCAN+rVV10": [-0.69, 1.01, 2.3, 4.1, 5.4], "optB88-vdW": [-0.57, 1.03, 2.1, 4.0, 5.3], "RPBE": [-0.53, 1.03, 2.1, 4.0, 5.3], "bonds_at_the_saddle": "C–C 2.02 Å", "log10_prefactor": 13.1}, {"step": "Ru(CO)* → Ru* + CO*", "values": "as above"}, {"step": "CH2C* → CHC* + H*", "rev-vdW-DF2": [-0.1, 0.81, 6.2, 7.5, 8.4], "r²SCAN+rVV10": [-0.18, 0.77, 6.6, 7.8, 8.7], "optB88-vdW": [0.03, 0.94, 4.8, 6.3, 7.4], "RPBE": [0.05, 0.93, 4.9, 6.4, 7.4], "bonds_at_the_saddle": "C–H 1.48 Å", "log10_prefactor": 14.6}, {"step": "CHC* → C2* + H*", "rev-vdW-DF2": [0.48, 1.31, 0.7, 2.9, 4.5], "r²SCAN+rVV10": [0.42, 1.31, 0.7, 2.9, 4.5], "optB88-vdW": [0.52, 1.35, 0.3, 2.6, 4.2], "RPBE": [0.55, 1.37, 0.0, 2.4, 4.0], "bonds_at_the_saddle": "C–H 1.60 Å", "log10_prefactor": 14.4}, {"step": "CO* → CO(g)", "times": "3", "values": "as above"}, {"step": "C* + H* → CH*", "values": "as above"}, {"step": "2 CH* → C2H2*", "rev-vdW-DF2": [0.42, 1.22, -0.2, 2.1, 3.7], "r²SCAN+rVV10": [0.53, 1.34, -1.6, 1.0, 2.7], "optB88-vdW": [0.45, 1.23, -0.4, 2.0, 3.6], "RPBE": [0.38, 1.17, 0.3, 2.5, 4.1], "bonds_at_the_saddle": "C–C 2.09 Å", "log10_prefactor": 12.8}, {"step": "C2H2* → C2H2(g)", "rev-vdW-DF2": [3.22, 3.22, -17.1, -11.2, -7.1], "r²SCAN+rVV10": [3.5, 3.5, -20.1, -13.7, -9.2], "optB88-vdW": [3.0, 3.0, -14.8, -9.3, -5.5], "RPBE": [2.42, 2.42, -8.7, -4.2, -1.1], "log10_prefactor": 17.1}, {"step": "2 H* → H2*, with no saddle by assumption", "times": "2", "note": "Many starts of H2* fell apart as they relaxed on the learned potential PET-MAD, so the simulation lets it split and rejoin with no saddle, beside any path that has one. DFT didn't test that.", "reaction_energy_eV": {"rev-vdW-DF2": 0.71, "r²SCAN+rVV10": 0.77, "optB88-vdW": 0.67, "RPBE": 0.66}}, {"step": "H2* → H2(g)", "times": "2", "rev-vdW-DF2": [0.52, 0.52, 9.1, 9.9, 10.5], "r²SCAN+rVV10": [0.69, 0.69, 7.3, 8.5, 9.3], "optB88-vdW": [0.44, 0.44, 9.9, 10.6, 11.1], "RPBE": [0.28, 0.28, 11.6, 12.0, 12.3], "log10_prefactor": 14.5}, {"step": "Ru* → Ru(s)", "values": "as above"}]}, "by_thermodynamics": {"about": "Each reactant's most favourable overall reaction by itself or with the film, whatever its rate, among the calculated solids and this network's gases, by rev-vdW-DF2's free energy at 300 °C.", "Ru(tmm)(CO)3": {"reaction": "Ru(tmm)(CO)3(g) → Ru(s) + 4 C(s) + 3/2 CO2(g) + 3/2 CH4(g)", "electronic energy, and free energy at 200, 300 and 400 °C with each gas at 1 bar, in eV": {"rev-vdW-DF2": [-3.36, -4.34, -4.53, -4.72], "r²SCAN+rVV10": [-3.42, -4.4, -4.59, -4.78], "optB88-vdW": [-3.28, -4.26, -4.45, -4.64], "RPBE": [-2.65, -3.63, -3.83, -4.01]}, "agreement": "The functionals agree on the sign at 300 °C, where they differ by up to 0.76 eV, or 17% of its mean size."}, "chd": {"reaction": "chd(g) → 4 C(s) + 2 CH4(g)", "electronic energy, and free energy at 200, 300 and 400 °C with each gas at 1 bar, in eV": {"rev-vdW-DF2": [-2.61, -3.19, -3.29, -3.38], "r²SCAN+rVV10": [-2.76, -3.33, -3.44, -3.53], "optB88-vdW": [-2.65, -3.22, -3.32, -3.42], "RPBE": [-2.14, -2.71, -2.81, -2.91]}, "agreement": "The functionals agree on the sign at 300 °C, where they differ by up to 0.63 eV, or 20% of its mean size."}}, "decomposition_in_the_gas": {"method": "Single points in Gaussian bases in our DFT code, on PBE0-D3(BJ) structures, for the single steps that a search with the learned potential OrbMol-v2 found likeliest. Saddles have transition-state theory's rates, and bonds that break without one a ceiling, from rejoining at every collision. The rates are for 10 Pa of the vapour in 100 Pa of N2, and are forward ones alone, so less is lost where the products rejoin. Surfaces, chains and routes of several steps aren't counted, and can be far faster. Against 5 measured rates of silanes' and aluminium alkyls' eliminations at high pressure, the rates were off by a mean factor of 18.1 in ωB97M-V, 19.8 in PBE0-D3(BJ) and 86.0 in r²SCAN-D4. As free-energy barriers, in ωB97M-V, 8 differences between them of over 0.2 eV (0.68 on average) were 29% off, and 100% had the right sign. So ωB97M-V missed our pass mark (tenfold, with differences under 50% off and 85% right in sign). No transition metal's rate was checked, nor the slowing at low pressure. These rates aren't in the simulation.", "Ru(tmm)(CO)3": {"fastest_at_400_°C": "Ru(tmm)(CO)3 → Ru(tmm)(CO)2 + CO", "log10 of a ceiling on the calculated channels' forward rate per second at 200, 300 and 400 °C": {"ωB97M-V": [-0.9, 2.5, 4.6], "PBE0-D3(BJ)": [-3.2, 0.6, 3.2], "r²SCAN-D4": [-3.7, 0.2, 2.9], "ωB97M(2)": [-2.6, 1.1, 3.6], "CCSD(T)": [-1.5, 2.0, 4.3]}}, "chd": {"fastest_at_400_°C": "chd → cyclo[CH2CHCHCHCHCH] + H", "doubts": ["A molecule with a ring or a multiple bond often falls apart fastest by a shift of hydrogen, a retro-ene step or its ring's opening, which the total lacks."], "log10 of a ceiling on the calculated channels' forward rate per second at 200, 300 and 400 °C": {"ωB97M-V": [-17.9, -11.9, -7.6], "PBE0-D3(BJ)": [-15.8, -10.2, -6.2], "r²SCAN-D4": [-14.8, -9.3, -5.4], "ωB97M(2)": [-18.4, -12.3, -7.9], "CCSD(T)": [-18.5, -12.3, -8.0]}}}}, "simulated_growth": {"about": "Simulated every 25 °C. Growth is the metal's atoms a nm² in the last cycle, and counts from 0.15. It's unlimited, as in chemical vapour deposition, if it's over 30 or if a dose of the precursor by itself still deposits over a quarter as much after 200 to 1,900 s of it, on the shared steps, which lack any traps or routes that this cycle's add. That deposit may then still be changing, by tenfold or more. What one reactant deposits otherwise is named at about that share, and etching is a net loss of the metal. Such rates assume an endless supply of gas. Self-limited growth needn't be saturated, since the cycle may clear the residues that stop a reactant by itself. A window is where growth is self-limited, the metal's share of the deposit is within 9 at.% of the film's, the precursor doesn't go on depositing with its residues, and no foreign solid is named. One is named only if it's favoured at the end of every dose (in unlimited growth, of the precursor's), among the elements and the incomplete set of compounds, nearly all binary, that were calculated. The face also has to hold over one atom a nm² of each of its foreign elements, even if only in whole ligands, so a solid may be favoured within a window too. Of several, the one that gains most for each of its atoms is named, though another may be more stable. All four functionals put every checked deposition from a halide, a carbonyl or RuO4 too far uphill, by about half of its enthalpy's mean size, so a lack of growth, or etching, may be false even where they agree.", "doubt": "The precursor's carbon has no sink in the model's main runs, so any that stays shuts the face, and limits the growth by assumption. A lack of deposition by the precursor alone, or a window's upper end, is therefore no sign that it's stable. In the other limit, if its carbon can also become graphite with no barrier, which may be too easy, the precursor alone first goes on depositing at 300 °C in rev-vdW-DF2. Only bare C atoms and chains become graphite, so any other fragments can jam the face, and delay that by over 100 K.", "rev-vdW-DF2": {"outcomes": {"50 to 325 °C": "no growth of Ru, with solid C favoured", "350 to 625 °C": "no growth of Ru, with solid C favoured; the precursor by itself deposits more if its residues can form RuC (which is unstable to its elements at 300 °C, and so stands for an impure film)", "650 °C": "the equations couldn't be integrated"}, "°C": [100, 150, 200, 250, 300, 350, 400], "Ru in a cycle": [0.0082, 0, 0, 0.0075, 0.01, 0, 0], "Ru from the precursor alone, with no sink for its carbon": [0, 0, 0, 0, 0.01, 0.12, 0.43], "the same if its residues can form solids": [0, 0, 0.0057, 0, 0.0053, 0.26, 1.4], "Ru from the precursor alone, if its residues can form solids, and its carbon graphite, with no barrier": [0.018, 0, 0, 0, 5.3, 5.5, 9.0], "still_changing_in_the_last_cycle": "100 °C", "where_the_layer_swings_from_cycle_to_cycle_so_that_the_last_ones'_mean_is_given": "400 to 450 °C", "C left in broken ligands by its first dose": [8.2, 15, 16, 15, 15, 14, 13], "at_400_°C_where_the_cycles_give_no_growth": {"left_on_each_nm2": {"CCHCHCCHC*": 2.9, "CCHC*": 0.25}}}, "r²SCAN+rVV10": {"outcomes": {"50 to 350 °C": "no growth of Ru, with solid C favoured", "375 to 650 °C": "no growth of Ru, with solid C favoured; the precursor by itself deposits more if its residues can form RuC (which is unstable to its elements at 300 °C, and so stands for an impure film)"}, "°C": [100, 150, 200, 250, 300, 350, 400], "Ru in a cycle": [0.044, 0, 0, 0, 0.0075, 0.0092, 0], "Ru from the precursor alone, with no sink for its carbon": [0.014, 0, 0, 0, 0, 0.042, 0.21], "the same if its residues can form solids": [0.014, 0, 0, 0, 0, 0.067, 0.51], "Ru from the precursor alone, if its residues can form solids, and its carbon graphite, with no barrier": [0.015, 0, 0, 0, 0.0056, 5.4, 6.0], "still_changing_in_the_last_cycle": "125 °C", "earlier_cycles_that_did_grow_where_the_last_doesn't,_if_ten_or_more": {"125 °C": 29}, "where_the_layer_swings_from_cycle_to_cycle_so_that_the_last_ones'_mean_is_given": "450 °C", "C left in broken ligands by its first dose": [7.9, 11, 16, 16, 15, 15, 14], "at_400_°C_where_the_cycles_give_no_growth": {"left_on_each_nm2": {"CCHCHCCHC*": 3.0, "CCHC*": 0.2}, "most_limiting_step": "C6H6* → C6H6(g), in the dose and purge of chd. Its barrier on the bare face is 2.83 eV. Made ten times faster both ways, it raises the growth a few cycles later from 0.00054 to 0.0018, the most of 31 tried that pile up no residue. Over the last 20 of 200 more cycles the mean growth is 0.0018 with that haste, and 0.00054 without."}}, "optB88-vdW": {"outcomes": {"50 to 350 °C": "no growth of Ru, with solid C favoured", "375 to 600 °C": "no growth of Ru, with solid C favoured; the precursor by itself deposits more if its residues can form RuC (which is unstable to its elements at 300 °C, and so stands for an impure film)", "625 °C": "unlimited growth, with solid C favoured; the precursor by itself deposits more if its residues can form RuC (which is unstable to its elements at 300 °C, and so stands for an impure film)", "650 °C": "the equations couldn't be integrated"}, "°C": [100, 150, 200, 250, 300, 350, 400], "Ru in a cycle": [0, 0, 0.0096, 0.014, 0.015, 0, 0], "Ru from the precursor alone, with no sink for its carbon": [0, 0, 0, 0.0052, 0.024, 0.96, 3.9], "the same if its residues can form solids": [0, 0, 0.006, 0, 0.047, 1.1, 6.3], "Ru from the precursor alone, if its residues can form solids, and its carbon graphite, with no barrier": [0, 0, 0, 0, 5.2, 5.5, 10], "still_changing_in_the_last_cycle": "75 to 100, 175 and 225 °C", "earlier_cycles_that_did_grow_where_the_last_doesn't,_if_ten_or_more": {"100 °C": 18}, "where_the_layer_swings_from_cycle_to_cycle_so_that_the_last_ones'_mean_is_given": "200 and 375 to 425 °C", "C left in broken ligands by its first dose": [8.3, 16, 15, 15, 15, 14, 12], "at_400_°C_where_the_cycles_give_no_growth": {"left_on_each_nm2": {"CCHCHCCHC*": 2.9, "CCHC*": 0.23}}}, "RPBE": {"outcomes": {"50 to 650 °C": "no growth of Ru, with solid C favoured"}, "°C": [100, 150, 200, 250, 300, 350, 400], "Ru in a cycle": [0, 0, 0, 0, 0.0079, 0.0087, 0.0078], "Ru from the precursor alone, with no sink for its carbon": [0, 0, 0, 0, 0, 0, 0], "Ru from the precursor alone, if its residues can form solids, and its carbon graphite, with no barrier": [0, 0, 5.4, 58, 910, 3600, 4700], "C left in broken ligands by its first dose": [5.5, 9.5, 9.1, 7.7, 5.0, 4.2, 4.2], "at_400_°C_where_the_cycles_give_no_growth": {"left_on_each_nm2": {"C*": 2.4, "CCHC*": 1.8, "C2*": 0.35}, "most_limiting_step": "None was found within a few cycles, but making C2H2* → C2H2(g) ten times faster both ways helps later. Over the last 20 of 200 more cycles the mean growth is 0.011 with that haste, and 0.0048 without. No other step was followed so long."}}, "rev-vdW-DF2, if every adsorbate crowds every other": {"50 to 300 °C": "no growth of Ru, with solid C favoured", "325 to 600 °C": "no growth of Ru, with solid C favoured; the precursor by itself deposits more if its residues can form RuC (which is unstable to its elements at 300 °C, and so stands for an impure film)", "625 to 650 °C": "unlimited growth, with solid C favoured; the precursor by itself deposits more if its residues can form RuC (which is unstable to its elements at 300 °C, and so stands for an impure film)"}}, "one_simulated_cycle": {"about": "The mean of the last 32 of the 100 cycles, which swing, of rev-vdW-DF2's simulation at 400 °C, on each nm². Only the largest amounts are given.", "doses": [{"dose": "Ru(tmm)(CO)3", "gases_given_off_less_taken_up": {}, "left_after_its_purge": {"CCHCHCCHC*": 2.9, "CCHC*": 0.27}}, {"dose": "chd", "gases_given_off_less_taken_up": {"chd(g)": -4300, "C6H6(g)": 4300, "H2(g)": 4300}, "left_after_its_purge": {"CCHCHCCHC*": 2.9, "CCHC*": 0.25}}]}, "simulated_window_up_to_400_°C": {"rev-vdW-DF2": "none", "r²SCAN+rVV10": "none", "optB88-vdW": "none", "RPBE": "none", "agreement": "No functional has one.", "rev-vdW-DF2, if every adsorbate crowds every other": "none"}}